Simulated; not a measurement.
{"formula": "MgV2O5", "space_group": "Cmcm", "property": "barrier to an ion's migration", "of": {"ion": "Mg", "charge": 2, "mechanism": "vacancy", "path": "the easiest"}, "method": {"name": "HSE06 in a supercell, on paths from nudged elastic bands in the learned potential PET-OMat", "program": "The DFT code, with UPET 0.3.1 and ASE 3.30 for the paths", "known_error": "In our tests on 21 barriers of charged defects in insulators, nearly all of them vacancies, HSE06 missed the measured one by 0.16 eV on average and was too low in 17, where r²SCAN missed by 0.13 eV; none of those tests was on a magnet."}, "notes": ["The barrier is the least energy, above the lowest form of one isolated vacancy, at which the hops that were found join into an endless path. The energy to make the vacancy, its binding to other defects, and zero-point motion are left out.", "The potential's own figures and the size corrections come from structures that the learned potential PET-OMat relaxed and DFT didn't. The potential was trained on PBE, and has no notion of charge.", "Each energy has its own size correction, for the strain between the defect and its periodic copies, which the potential finds in a cell of 288 atoms. By a sum over point charges, the charge's interaction with its copies makes the barrier too high by about 0.6 eV divided by the static permittivity, which wasn't calculated.", "HSE06 samples the supercell's whole zone with one special k-point.", "The search follows a limited number of forms and hops, and can miss a lower path.", "Fixed settings of the search for hops, unless a run says otherwise: BFGS relaxes the defect's forms to 0.015 eV/Å or for 150 steps, whichever comes first. Each hop is first relaxed halfway along, in up to 5 of the roomiest ways past the atoms in between. Only hops that may bear on a barrier, and a few more, get a band, by one of those ways. Another way gets one only if its middle lies below that band's top, so a lower way can be missed. A band starts with 5 to 9 images between its ends, and has springs of 1 eV/Å² and the improved tangent. FIRE moves it to 0.3 eV/Å or for 25 steps, and then, with its top image climbing and looser limits for the others, to 0.04 eV/Å or for 80 steps. A band that passes a resting place is split there. A top image that hasn't settled is then moved on its own, by BFGS. A hop is given up if its ends relax to other places, if over 0.12 eV/Å is left on its top image, or if an atom jumps over 2.2 Å between images. In a larger cell BFGS relaxes each form and saddle to 0.01 eV/Å or for 110 steps, with a saddle kept from moving along its band. Any band still running 120 minutes into the search is stopped, and so is any relaxation at 180 minutes.", "Fixed settings of DFT's correction of a hop: it takes up to 10 quasi-Newton steps, which start from the potential's force constants and move no atom over 0.2 Å. They end once the next is predicted to change the energy by under 0.02 eV, or 0.06 after the last that is allowed, and that change is added. A saddle whose first forces reach 0.15 eV/Å (rms) is also tested by a step off it, if any step is left. HSE06 takes its own such steps after the semilocal functional's, from that one's geometry and force constants wherever it has settled the cell.", "The remaining notes are on the crystal's structure and ground state.", "r²SCAN+U can choose the wrong magnetic order, or give one to a crystal that really has none.", "A U can give moments to a compound with one d electron that really has none, as it does the metal SrVO₃, and VO₂, whose ions really pair."], "caution": "Some of these results are doubtful; see the notes after them.", "values": {"barrier_eV": 0.96, "path_crosses_the_crystal": "along a", "hops_calculated_in_DFT": [{"between": "two Mg sites", "length_Å": 3.67, "direction": "along a", "saddle_above_the_lowest_form_eV": 0.96}], "neighbours_of_the_moving_ion": {"at_the_limiting_saddle": "3 O at 1.90 to 2.00 Å", "nearest_other_atom_there": "O at 2.37 Å", "nearest_O_there_had_they_not_moved": "1.67 to 2.18 Å", "nearest_O_when_it_is_on_its_lattice_site": "6 at 2.03 to 2.27 Å"}, "size_correction_in_the_barrier_eV": -0.1, "by_the_learned_potential_alone": {"barrier_eV": 0.74, "energies_along_the_limiting_hop_without_size_correction_eV": [0.01, 0.2, 0.72, 0.54, 0.38, 0.66, 0.84, 0.24, 0.01], "limiting_hop_bows_by_Å": 0.9}}, "structure": {"cell": {"a": 3.673, "b": 9.99, "c": 11.019}, "sites": [["Mg", "4c", 0, 0.1114, 0.25], ["V", "8f", 0, 0.1998, 0.5971], ["O", "4c", 0, 0.6982, 0.25], ["O", "8f", 0, 0.0408, 0.6273], ["O", "8f", 0, 0.2363, 0.078]], "relaxed_in": "r²SCAN+U (U = 1 eV on V)", "starting_structure": "a calculated one from the Materials Project"}, "ground_state": {"method": "r²SCAN+U", "program": "dft", "energy_above_hull_meV_per_atom": 20, "magnetic_order": "antiferromagnetic"}, "notes_on_the_results": {"notes": ["The supercell has 96 atoms and repeats every 10.5 Å, with the crystal's lattice held. The vacancy is made by removing Mg²⁺, against a uniform background charge, so no polaron goes with it. The lattice is r²SCAN+U's, and HSE06's own could give another barrier. The potential has no notion of charge, so its own energies may be those of another charge.", "In the potential, and before any correction for the cell's size, the limiting hop has a resting place on the way, 0.46 eV below the saddle.", "For comparison, r²SCAN+U by the DFT code puts the limiting saddle 0.93 eV above the same form of the vacancy, with the same correction for the cell's size, where HSE06 has 0.96.", "The supercell's net moment is 0.0 μB with the vacancy at rest, and 0.0 at the saddle. Each was started from one pattern of spins, and other states of the spins or orbitals, which weren't searched, could shift the barrier.", "On the vacancy as r²SCAN+U had relaxed it, HSE06 found forces of 0.52 eV/Å (rms), and took 1 step, which moved atoms by up to 0.05 Å. On the saddle as r²SCAN+U had relaxed it, HSE06 found forces of 0.54 eV/Å (rms), and took 2 steps, which moved atoms by up to 0.13 Å.", "Of 3 candidate hops, the potential has a finished band for each. With no correction for the cell's size, it has the limiting hop's top at 0.84 eV. The lowest hops that this calculation left to the potential are one of 5.94 Å along ⟨012⟩, with its top at 2.82 eV; one of 5.32 Å along ⟨110⟩, at 3.62 eV.", "HSE06's barrier was sought only for the easiest path. In the semilocal functional, the easiest path takes 0.93 eV, and joining hops into one network in all three directions takes 3.62 eV without a size correction, by a calculation that rests partly on structures which only the potential relaxed.", "To the potential this lattice is squeezed, with a mean pressure of 5.3 GPa, which can shift its own values. PET-OMat learned the oxides and fluorides of V with a Hubbard U. PET-OMat takes no spins as input, and learned mostly from parallel ones.", "In the supercell the potential has 0.84 eV for the saddle that limits its own easiest path, and on the same structures, with no atom moved, a second potential, MACE-MPA-0, has 0.74 eV."]}, "run_times": {"this_property": ["HSE06 single point, 8 runs (spin-polarised): from 2.0 min (32 atoms, 6 k-points) to 16 min (95 atoms, 1 k-point, charged cell) on 16 vCPUs (AMD EPYC), summing to 88 min.", "r²SCAN+U single point (32 atoms, 6 k-points, spin-polarised): 12 s on 4 vCPUs (AMD EPYC).", "r²SCAN+U single point, 5 runs (95 atoms, 1 k-point, spin-polarised, charged cell): 21 to 23 s each on 16 vCPUs (AMD EPYC), summing to 1.8 min.", "The learned potential PET-OMat, relaxations and nudged elastic bands for a vacancy's hops, then single points of the smaller cell in MACE-MPA-0 (95 atoms, at least 3 paths, minima and saddles relaxed again with 287 atoms): 21 min on 16 vCPUs (AMD EPYC).", "The learned potential PET-OMat, finite-difference Hessian to precondition DFT's steps, 2 runs (95 atoms): 54 to 55 s each on 4 vCPUs (Intel Xeon).", "Together these used 30 vCPU-hours."]}}